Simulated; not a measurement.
{"formula": "AgCdFeF6", "space_group": "P4_2nm", "property": "electric field gradients and quadrupole couplings", "method": {"name": "r²SCAN+U (U = 2.5 eV on Fe)", "program": "dft", "known_error": "In our tests on 74 crystals, none a known magnet or with a U, 83 quadrupole couplings lay typically 10% from the measured ones, but small ones can be far off, and in four salts with nearly degenerate d orbitals Fe's Mössbauer splittings were mostly 1.6 to 3 times too large."}, "notes": ["The gradients are for atoms at rest. Vzz is the tensor's principal value of largest size. A site's number counts its element's sites in the structure's order.", "The gradients are those of the magnetic state, whose order, uneven filling of the orbitals or slight distortion can give a site a gradient or an asymmetry that the structure's symmetry forbids. Where it makes a site's atoms differ, the largest is given.", "The remaining notes are on the crystal's structure and ground state.", "In our tests on five chlorides and bromides, the gap in r²SCAN with a U was up to 1.5 eV too narrow. We have tested no fluoride, whose gap may be several eV too narrow.", "r²SCAN+U can choose the wrong magnetic order, or give one to a crystal that really has none."], "structure": {"cell": {"a": 5.086, "c": 10.074}, "sites": [["Ag", "2a", 0, 0, 0], ["Cd", "2a", 0, 0, 0.3271], ["Fe", "2a", 0, 0, 0.6645], ["F", "4c", 0.1742, 0.1742, 0.5149], ["F", "4c", 0.1948, 0.1948, 0.7992], ["F", "4c", 0.2313, 0.2313, 0.1772]], "relaxed_in": "r²SCAN+U (U = 2.5 eV on Fe)", "starting_structure": "a calculated one from the Alexandria database"}, "values": {"sites": {"Ag": {"Vzz_1e21_V_per_m2": -3.09, "asymmetry": 0.75, "Vzz_axis": "at right angles to c (towards a neighbouring F)"}, "Cd": {"Vzz_1e21_V_per_m2": 3.09, "asymmetry": 0.19}, "Fe": {"Vzz_1e21_V_per_m2": 1.52, "asymmetry": 0.17}, "F1": {"Vzz_1e21_V_per_m2": -6.62, "asymmetry": 0.79}, "F2": {"Vzz_1e21_V_per_m2": 8.45, "asymmetry": 0.77}, "F3": {"Vzz_1e21_V_per_m2": 8.84, "asymmetry": 0.65}}}, "ground_state": {"method": "r²SCAN+U", "program": "dft", "energy_above_hull_meV_per_atom": 37, "magnetic_order": "antiferromagnetic"}, "notes_on_the_results": {"notes": ["By Löwdin's projections, Ag's d orbitals hold 9.96 electrons, and dxy + dx²−y² − (dxz + dyz)/2 − dz² is +0.01, with z along the axis of Vzz. These counts move charge from anions to cations, so they compare only between sites with like neighbours, and to about 0.03 electron. A positive imbalance makes Vzz more positive, but uneven p orbitals, which aren't counted, often outweigh it."]}, "run_times": {"this_property": ["r²SCAN+U single point with electric field gradients (36 atoms, 72 k-points, spin-polarised): 60 s on 16 vCPUs (Intel Xeon).", "r²SCAN+U single point (36 atoms, 72 k-points, spin-polarised): 60 s on 16 vCPUs (Intel Xeon).", "Together these used 32 vCPU-minutes."]}}